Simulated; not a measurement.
{"formula": "Ti5NiSb2", "space_group": "I4/mcm", "property": "relaxed structure and formation energy", "method": {"name": "r²SCAN", "program": "dft", "known_error": "On magnetic metals in our tests, it missed measured formation enthalpies by 0.08 eV per atom and volumes by 2% on average. Its competing phases and elements may have used any of our builds. Put on one zero, their energies agreed within 0.13 meV per atom in nine of ten, but about one magnetic run in fifty ended in another state."}, "notes": ["A learned potential took the relaxation's first steps, and DFT finished it. No distortion of lower symmetry was looked for, except any that an order of spins or orbitals brings, so the crystal may be unstable against one.", "The values with spin–orbit coupling rest on a further run, with no atom moved and the spins started along c. All the others leave it out.", "The hull is built from a list of measured and predicted phases of these elements, in the same method. Most of those were relaxed by a learned potential and then loosely by DFT, which in a few left the potential's cell as it was.", "In our tests the cohesive energies of 22 transition metals missed by 0.4 eV per atom on average, and a compound carries its elements' errors in proportion.", "The states at the Fermi level are averaged over about 0.1 eV.", "A label such as Ti1 counts that element's sites, in the structure's order.", "The formation energy is relative to ω-Ti (lower in r²SCAN than its usual form), ferromagnetic fcc Ni and rhombohedral Sb.", "Our list of phases has no other structure of this formula, so none was compared."], "caution": "Some of these results are doubtful; see the notes after them.", "values": {"formation_energy_eV_per_atom": -0.509, "energy_above_hull_meV_per_atom": 15, "cohesive_energy_eV_per_atom": 4.65, "band_gap_eV": 0.0, "states_at_fermi_level_per_eV_per_atom": 0.9, "unenhanced_sommerfeld_coefficient_mJ_per_K2_per_mol_of_atoms": 2.13, "density_g_per_cm3": 6.51, "volume_Å3_per_atom": 17.26, "magnetic_order": "ferromagnetic", "kind_of_order_is_decided_in_this_method": true, "net_moment_μB_per_formula_unit": 2.45, "formation_energy_with_spin_orbit_eV_per_atom": -0.508, "band_gap_with_spin_orbit_eV": 0.0, "states_at_fermi_level_with_spin_orbit_per_eV_per_atom": 0.91, "dimensions_of_bonding": 3, "is_polar": false, "nearest_neighbours_Å": {"Ni–Ni": 2.55, "Ti–Ti": 2.55, "Ti–Ni": 2.6, "Ti–Sb": 2.73}, "neighbours": {"Ti1": "10 Ti (2 at 2.55 and 8 at 3.40 Å) and 4 Sb at 2.73 Å", "Ti2": "2 Ni at 2.60 Å, 4 Sb (2 at 2.80 and 2 at 3.04 Å) and 9 Ti at 2.94 to 3.40 Å", "Ni": "2 Ni at 2.55 Å and 8 Ti at 2.60 Å", "Sb": "10 Ti (2 at 2.73, 4 at 2.80 and 4 at 3.04 Å)"}, "shortest_distances_of_other_pairs_Å": {"Sb–Sb": 3.59}, "lowest_mixture_of_other_formulas": [{"formula": "Ti10NiSb5", "space_group": "I422", "share_of_atoms": 0.571, "formation_energy_eV_per_atom": -0.568, "structure_is_by_analogy": true}, {"formula": "Ti6NiSb2", "space_group": "P-62m", "share_of_atoms": 0.321, "formation_energy_eV_per_atom": -0.486, "structure_is_by_analogy": true}, {"formula": "TiNi", "space_group": "Cmcm", "share_of_atoms": 0.107, "formation_energy_eV_per_atom": -0.4, "structure_is_from": "the Materials Project"}], "energy_above_that_mixture_meV_per_atom": 15}, "structure": {"cell": {"a": 10.415, "c": 5.09}, "sites": [["Ti", "4b", 0, 0.5, 0.25], ["Ti", "16k", 0.0711, 0.2061, 0], ["Ni", "4a", 0, 0, 0.25], ["Sb", "8h", 0.1639, 0.6639, 0]], "relaxed_in": "r²SCAN", "before_relaxation": {"source": "a calculated one, made by putting other elements into a structure from the Materials Project or the Crystallography Open Database and relaxing it with the learned potential PET-OMat", "space_group": "I4/mcm", "cell": {"a": 10.475, "c": 5.048}, "sites": [["Ti", "4b", 0, 0.5, 0.25], ["Ti", "16k", 0.0718, 0.2068, 0], ["Ni", "4a", 0, 0, 0.25], ["Sb", "8h", 0.1644, 0.6644, 0]]}}, "notes_on_the_results": {"notes": ["The relaxed crystal is itself among the listed phases, one built by analogy.", "DFT often gives a metal weak moments that the real one lacks, so this one's may not be real."]}, "run_times": {"relaxation_and_ground_state": ["The learned potential PET-OMat, first guess at the structure, which DFT may not use (16 atoms): 10 s on 4 vCPUs (AMD EPYC).", "r²SCAN single point, 5 runs (16 atoms): from 13 s (160 k-points, light settings) to 51 s (160 k-points, spin-polarised, light settings) on 4 vCPUs (AMD EPYC), summing to 2.4 min.", "r²SCAN single point, 13 runs (spin-polarised): from 14 s (16 atoms, 160 k-points, light settings) to 73 s (32 atoms, 160 k-points) on 16 vCPUs (AMD EPYC), summing to 8.0 min.", "r²SCAN relaxation, 3 runs (spin-polarised, 5 steps): from 30 s (16 atoms, 160 k-points) to 69 s (32 atoms, 80 k-points) on 16 vCPUs (AMD EPYC), summing to 2.7 min.", "r²SCAN single point, 2 runs (16 atoms, 160 k-points, spin-polarised, light settings): 3.3 to 3.5 min each on 16 vCPUs (AMD EPYC).", "r²SCAN single point with band energies (16 atoms, 320 k-points, bands at 129 k-points, spin-polarised): 53 s on 16 vCPUs (AMD EPYC).", "r²SCAN single point with density of states (16 atoms, 81 k-points, 648-point k-mesh for the density of states, spin-polarised): 22 s on 16 vCPUs (AMD EPYC).", "r²SCAN+SOC single point with density of states (16 atoms, 81 k-points, 648-point k-mesh for the density of states): 79 s on 16 vCPUs (AMD EPYC).", "Together these used 5.5 vCPU-hours."]}}